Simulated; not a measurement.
{"formula": "MgVPt6", "space_group": "P4/mmm", "property": "Bader charges", "method": {"name": "r²SCAN, with Bader's analysis of the density", "program": "our DFT code", "known_error": "In our tests on over 100 crystals, our DFT code's and VASP's mean charges of an element differed by 0.01 e in the median, and by about 0.3 e at most, in perchlorates, where our DFT code's match a calculation with all the electrons."}, "notes": ["Sites are numbered by element in the order of the structure's list, and are given only where an element's atoms differ by 0.05 e or more.", "A Bader charge is not an oxidation state: in a salt it's usually smaller, and in an alloy it also counts how the atoms share the space.", "Our own script averages the atoms' charges, and gives any maximum of the density on a bond between two like atoms of a non-metal or metalloid to those atoms.", "Electrons between the atoms, as in an electride, count as an atom's unless the density has a maximum there.", "The values leave out spin–orbit coupling.", "The remaining notes are on the crystal's structure and ground state.", "r²SCAN can give a metal moments that are too large, or that the real one lacks, and can choose the wrong order."], "structure": {"cell": {"a": 3.906, "c": 7.817}, "sites": [["Mg", "1a", 0, 0, 0], ["V", "1b", 0, 0, 0.5], ["Pt", "1c", 0.5, 0.5, 0], ["Pt", "1d", 0.5, 0.5, 0.5], ["Pt", "4i", 0, 0.5, 0.2572]], "relaxed_in": "r²SCAN", "starting_structure": "a calculated one from the Alexandria database"}, "values": {"mean_charges_e": {"Mg": 1.65, "V": 1.45, "Pt": -0.52}, "charges_of_unlike_sites_e": {"Pt1": -0.63, "Pt2": -0.42, "Pt3": -0.51}, "mean_basin_volumes_Å3": {"Mg": 5.0, "V": 8.9, "Pt": 17.6}}, "ground_state": {"method": "r²SCAN", "program": "our DFT code", "energy_above_hull_meV_per_atom": 0, "magnetic_order": "antiferromagnetic"}, "run_times": {"this_property": ["Our DFT code, r²SCAN single point with Bader charges (16 atoms, 392 k-points, spin-polarised): 44 s on 16 vCPUs (AMD EPYC)."]}}